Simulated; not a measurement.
{"formula": "Sc2AuN", "space_group": "Cmcm", "property": "orbital make-up of the electronic states", "method": {"name": "r²SCAN, with Löwdin's projections of the states", "program": "our DFT code", "known_error": "In our tests on 61 crystals, our DFT code and VASP agreed within 0.05 eV on a centre and 1 point on a share nine times in ten, but another choice of orbitals often changes a share by 10 to 60% of itself, and typically moves a centre by 0.1 eV, or by 0.3 for an early metal's d and 0.7 for a metal's p."}, "notes": ["Our DFT code projects the states on free atoms' orbitals, made orthogonal by Löwdin's method, and our own script averages over energy, so counts and shares are approximate.", "A shell's centre is the mean energy of the middle 80% of its filled states, over all its element's atoms, and its marks are the means around their 10% and 90% points. Its count includes its share of the bonds, so a formally empty shell has one too.", "What a shell has below the lowest energy that is counted, as in the 2s bands of N, O and F, is left out, so its count can be short.", "Energies are from the Fermi level, and states are counted down to −12 eV. A shell may have gaps between its marks, so its centre is a mean and needn't be a level. Weight in a distant band can pull a mark far out, and the centre too.", "Densities of states are of both spins, and are converged to about 5%, except beside narrow peaks and in dips. Those at the Fermi level are averaged over about 0.1 eV, so beside a steep edge they take in its tail.", "The rest of the states lies in shells that aren't named, such as most elements' outer s, or in no orbital, as between the atoms. Most metals' empty p shells aren't projected on, so their neighbours' counts and shares take in part of that weight.", "The d shell of Sc is wide enough to take in part of the neighbours' states, so its weight in the filled states and at the Fermi level can be too high.", "These states are calculated without spin–orbit coupling, which would split Au 5d."], "caution": "The crystal's structure or ground state is in some doubt; see the notes after the results.", "values": {"filled_shells": {"Sc 3d": {"electrons_per_atom": 1.7, "centre_eV": -2.73, "lower_mark_eV": -5.5, "upper_mark_eV": -0.2}, "Au 5d": {"electrons_per_atom": 9.6, "centre_eV": -4.91, "lower_mark_eV": -6.1, "upper_mark_eV": -3.5}, "N 2p": {"electrons_per_atom": 4.2, "centre_eV": -4.05, "lower_mark_eV": -5.2, "upper_mark_eV": -3.1}}, "states_at_the_fermi_level_per_eV_per_atom": 0.62, "mean_states_per_eV_per_atom_in_ranges_from_the_fermi_level": {"−1.5 to 0 eV": 0.35, "−0.3 to 0 eV": 0.65, "0 to 0.3 eV": 0.55, "0 to 1.5 eV": 0.48}, "shares_at_the_fermi_level_percent": {"Sc 3d": 73, "Au 5d": 4, "N 2p": 2, "the rest": 21}, "states_at_the_fermi_level_per_eV_per_atom_of_its_element": {"Sc 3d": 0.92, "Au 5d": 0.088, "N 2p": 0.058}}, "structure": {"cell": {"a": 3.181, "b": 17.088, "c": 4.561}, "sites": [["Sc", "4c", 0, 0.1039, 0.25], ["Sc", "4c", 0, 0.2879, 0.25], ["Au", "4c", 0, 0.4531, 0.25], ["N", "4c", 0, 0.7022, 0.25]], "relaxed_in": "r²SCAN", "starting_structure": "a calculated one from the Alexandria database"}, "ground_state": {"method": "r²SCAN", "program": "our DFT code", "energy_above_hull_meV_per_atom": 122, "magnetic_order": "ferromagnetic", "kind_of_order_is_decided_in_this_method": false}, "notes_on_the_results": {"notes": ["Within 1.5 eV of the Fermi level the density of states, per eV and atom and averaged over about 0.1 eV, is highest (0.71) at −0.30 eV. It stays above half of that from −0.62 to +1.13 eV. Within 1.5 eV of the Fermi level it is lowest (0.10) at −1.25 eV.", "The remaining notes are on the crystal's structure and ground state.", "The magnetic order is undecided, since the lowest states are too close to rank with confidence. DFT often gives a metal weak moments that the real one lacks, so this one's may not be real."]}, "run_times": {"this_property": ["Our DFT code, r²SCAN single point with density of states (8 atoms, 968 k-points, 6,615-point k-mesh for the density of states, spin-polarised): 61 s on 16 vCPUs (AMD EPYC)."]}}